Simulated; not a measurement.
{"series": "Capture at the levels of As_Ga–Si_Ga in zinc-blende GaAs", "what_changes": "the charge", "about": "These values are gathered from the members' own records, and the series may have further members that aren't given here. A pair of members is compared in the methods that have both. The methods disagree on it if two put it in opposite orders, each by more than any stated margin, and it's otherwise too close to tell if one is within that margin. Signs are counted likewise. A percentage is null where the mean size is within the margin. Agreement between methods doesn't show that they're right.", "quantities": [{"quantity": "the level above the valence band, in eV", "methods_and_checks": ["DFT, in supercells of 120 to 224 sites, with the screened hybrid HSE06, r²SCAN with 1/ε∞ of exact exchange (DD-r²SCAN), the middle-range hybrid HISS and plain r²SCAN. Each has its own band edges and its own curves, along the line between the two charges' minima. A small v is a vacancy. HSE06's levels passed their lab check, missing 55 measured ones, mostly in Si, Ge and GaN, by 0.13 eV on average (10% of the gap), while HISS's and r²SCAN's failed it. HSE06's differences within a host missed by 0.14 eV, nearly their own mean size, its only three in oxides were about 0.4 eV too shallow, and no gate oxide or silicon nitride was checked."], "members": [{"member": "(+3/+2)", "note": "Its own record has further notes. It's outside the gap in r²SCAN.", "DD-r²SCAN": 0.08, "HISS": 0.32, "r²SCAN": -0.11}, {"member": "(+2/+1)", "note": "Its own record has further notes.", "HSE06": 0.48, "DD-r²SCAN": 0.47, "HISS": 0.67, "r²SCAN": 0.26}]}, {"quantity": "the mean of the two charges' relaxation energies, in eV", "methods_and_checks": ["DFT, in supercells of 120 to 224 sites, with the screened hybrid HSE06, r²SCAN with 1/ε∞ of exact exchange (DD-r²SCAN), the middle-range hybrid HISS and plain r²SCAN. Each has its own band edges and its own curves, along the line between the two charges' minima. A small v is a vacancy. These missed their lab check: 20 in HSE06, mostly in GaN, were too large by 0.17 eV on average (53% of their mean), as an offset and not a factor, though changes within a host were good to 28%."], "members": [{"member": "(+3/+2)", "note": "Its own record has further notes."}, {"member": "(+2/+1)", "note": "Its own record has further notes."}]}, {"quantity": "the classical barrier to capturing a hole, in eV, where the level is in the gap and the curves give one under 2.5", "methods_and_checks": ["DFT, in supercells of 120 to 224 sites, with the screened hybrid HSE06, r²SCAN with 1/ε∞ of exact exchange (DD-r²SCAN), the middle-range hybrid HISS and plain r²SCAN. Each has its own band edges and its own curves, along the line between the two charges' minima. A small v is a vacancy. These missed their lab check: half of 16 in HSE06 were 0.12 to 2.3 eV where the measured activation energy is under 0.09, so a high one doesn't show that the real capture is slow."], "members": [{"member": "(+3/+2)", "note": "Its own record has further notes.", "HSE06": 0.0, "DD-r²SCAN": 0.02, "HISS": 0.0}, {"member": "(+2/+1)", "note": "Its own record has further notes.", "r²SCAN": 0.04}]}]}